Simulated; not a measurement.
{"formula": "Cu5Au6Zn", "space_group": "Immm", "property": "Bader charges", "method": {"name": "r²SCAN, with Bader's analysis of the density", "program": "our DFT code", "known_error": "In our tests on over 100 crystals, our DFT code's and VASP's mean charges of an element differed by 0.01 e in the median, and by about 0.3 e at most, in perchlorates, where our DFT code's match a calculation with all the electrons."}, "notes": ["A Bader charge is not an oxidation state: in a salt it's usually smaller, and in an alloy it also counts how the atoms share the space.", "Our own script averages the atoms' charges, and gives any maximum of the density on a bond between two like atoms of a non-metal or metalloid to those atoms.", "Electrons between the atoms, as in an electride, count as an atom's unless the density has a maximum there.", "The values leave out spin–orbit coupling."], "structure": {"cell": {"a": 4.107, "b": 6.963, "c": 12.329}, "sites": [["Cu", "2a", 0, 0, 0], ["Cu", "4i", 0, 0, 0.3328], ["Cu", "4j", 0.5, 0, 0.1676], ["Au", "4h", 0, 0.2526, 0.5], ["Au", "8l", 0, 0.2488, 0.1671], ["Zn", "2d", 0.5, 0, 0.5]], "relaxed_in": "r²SCAN", "starting_structure": "a calculated one from the Alexandria database"}, "values": {"mean_charges_e": {"Cu": 0.36, "Au": -0.41, "Zn": 0.65}, "mean_basin_volumes_Å3": {"Cu": 11.0, "Au": 18.4, "Zn": 10.9}}, "ground_state": {"method": "r²SCAN", "program": "our DFT code", "energy_above_hull_meV_per_atom": 0, "magnetic_order": "none"}, "run_times": {"this_property": ["Our DFT code, r²SCAN single point with Bader charges (12 atoms, 480 k-points): 62 s on 4 vCPUs (Intel Xeon)."]}}